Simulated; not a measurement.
{"formula": "Li4CeSc3Se8", "space_group": "R-3m", "property": "magnetic ground state among collinear orders", "method": {"name": "r²SCAN", "program": "dft", "known_error": "On compounds of Ce, Yb and the actinides in our tests, it told rightly whether a magnet has a net moment or is an antiferromagnet in 29 of 41, and gave moments to 30 of 43 that have no magnetic order. Its competing phases and elements may have used any of our builds. Put on one zero, their energies agreed within 0.13 meV per atom in nine of ten, but about one magnetic run in fifty ended in another state."}, "notes": ["The moments are spins alone, and a site's is that within a sphere whose radius is about 0.4 of its atom's shortest bond.", "r²SCAN leaves the 4f electron of trivalent Ce at the Fermi level, which can make an insulator a metal. A partly filled 4f shell has several states in r²SCAN, and a calculation can end in one that is up to 0.1 eV per atom above the lowest.", "Beside the open 4f shell of trivalent Ce, Eu or Yb, the gap in r²SCAN usually opens at the 4f levels, and was 4 to 8 times too narrow in our tests on five oxides.", "The moment on Ce is the spin alone, without the orbital moment, which opposes the spin and is usually larger."], "caution": "Some of these results are doubtful; see the notes after them.", "structure": {"cell": {"a": 7.926, "c": 19.289}, "sites": [["Li", "3a", 0, 0, 0], ["Li", "9e", 0.5, 0, 0], ["Ce", "3b", 0, 0, 0.5], ["Sc", "9d", 0.5, 0, 0.5], ["Se", "6c", 0, 0, 0.2461], ["Se", "18h", 0.1571, 0.8429, 0.0842]], "relaxed_in": "r²SCAN", "starting_structure": "a calculated one from the Alexandria database"}, "values": {"magnetic_order": "ferromagnetic", "kind_of_order_is_decided_in_this_method": false, "net_moment_μB_per_formula_unit": 1.0, "magnetisation_T": 0.033, "site_moments_μB": {"Ce": 0.99}, "list_of_orders": [{"order": "spins opposed in 1/3 of the Ce–Ce pairs at 7.89 Å", "energy_meV_per_magnetic_atom": -276}, {"order": "spins opposed in 2/3 of the Ce–Ce pairs at 7.89 Å", "energy_meV_per_magnetic_atom": -155}, {"order": "spins opposed in all of the Ce–Ce pairs at 7.89 Å", "energy_meV_per_magnetic_atom": -0.3}, {"order": "parallel spins", "energy_meV_per_magnetic_atom": 0}]}, "ground_state": {"method": "r²SCAN", "program": "dft", "energy_above_hull_meV_per_atom": 24}, "notes_on_the_results": {"notes": ["By their coarse meshes of k-points, the list's energies can be several meV off.", "The magnetic order is undecided, since the states that were compared may fill their orbitals differently. The values are for the one that ends lowest.", "This is the lowest state found from seven collinear starts. The list's distances and energies, per Ce, are from rougher runs with fewer k-points, on the structure relaxed from parallel spins. With the two compared states relaxed and with the full k-points, the best other state lies 1.8 meV per Ce higher. The list leaves out the state without moments, which lies at +361.", "The rougher runs and the final ones disagree by far more than their k-points explain, so they probably reached different fillings of the orbitals. So the differences from parallel spins in the list aren't couplings of the spins, and the order is in doubt."]}}